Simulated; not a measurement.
{"formula": "C26H22N2O10S2", "space_group": "P-1", "property": "band gap", "method": {"name": "HSE06, without phonons or spin–orbit coupling, but for the values that name the coupling", "program": "dft", "known_error": ""}, "notes": ["Coordinates of k are in the reciprocal axes of the conventional cell."], "structure": {"cell": {"a": 7.289, "b": 7.767, "c": 11.084, "alpha": 86.52, "beta": 88.38, "gamma": 70.46}, "sites": [["C", "2i", 0.0023, 0.0823, 0.4788], ["C", "2i", 0.0514, 0.2943, 0.3182], ["C", "2i", 0.0848, 0.1136, 0.3626], ["C", "2i", 0.1199, 0.3282, 0.2054], ["C", "2i", 0.1939, 0.971, 0.2911], ["C", "2i", 0.2579, 0.0124, 0.1792], ["C", "2i", 0.2541, 0.8268, 0.8872], ["C", "2i", 0.281, 0.9501, 0.7976], ["C", "2i", 0.3364, 0.6399, 0.8727], ["C", "2i", 0.3848, 0.8883, 0.6928], ["C", "2i", 0.4115, 0.3686, 0.4295], ["C", "2i", 0.4447, 0.5763, 0.7696], ["C", "2i", 0.468, 0.7004, 0.6791], ["H", "2i", 0.0308, 0.5914, 0.6296], ["H", "2i", 0.0612, 0.7971, 0.4697], ["H", "2i", 0.0979, 0.4648, 0.1662], ["H", "2i", 0.1657, 0.8748, 0.9664], ["H", "2i", 0.2274, 0.8288, 0.3216], ["H", "2i", 0.2657, 0.2116, 0.0516], ["H", "2i", 0.3136, 0.5433, 0.9411], ["H", "2i", 0.344, 0.9101, 0.1198], ["H", "2i", 0.339, 0.2833, 0.5846], ["H", "2i", 0.4032, 0.9834, 0.6222], ["H", "2i", 0.4911, 0.5692, 0.242], ["O", "2i", 0, 0.2273, 0.8795], ["O", "2i", 0.1871, 0.284, 0.7045], ["O", "2i", 0.3043, 0.526, 0.437], ["O", "2i", 0.3328, 0.2175, 0.9047], ["O", "2i", 0.4295, 0.2382, 0.5162], ["N", "2i", 0.2191, 0.1876, 0.1388], ["S", "2i", 0.1909, 0.1883, 0.8226]], "relaxed_in": "r²SCAN+rVV10", "starting_structure": "a measured one from the Crystallography Open Database"}, "values": {"band_gap_eV": 3.32, "gap_type": "indirect", "valence_top_at": "zone-boundary point k = (0.5, 0, 0.5)", "conduction_bottom_at": "zone-boundary point k = (0, 0, 0.5)", "least_direct_gap_eV": 3.37, "least_direct_gap_at": "zone-boundary point k = (0.5, 0, 0.5)", "band_gap_with_spin_orbit_eV": 3.32}, "ground_state": {"method": "r²SCAN+rVV10", "program": "dft", "energy_above_hull_meV_per_atom": 207, "band_gap_eV": 2.63, "magnetic_order": "none"}, "notes_on_the_results": {"notes": ["Spin–orbit coupling doesn't change the gap in r²SCAN on this structure, and so is taken not to change HSE06's."]}, "run_times": {"this_property": ["HSE06 single point with band energies (62 atoms, 18 k-points, bands at 6 k-points): 40 s on 32 vCPUs (Intel Xeon).", "r²SCAN single point, 2 runs (62 atoms): 11 s (18 k-points) and 47 s (75 k-points) on 16 vCPUs (Intel Xeon).", "r²SCAN single point with band energies, 3 runs (62 atoms, 18 k-points): from 20 s (bands at 38 k-points) to 32 s (bands at 89 k-points) on 16 vCPUs (Intel Xeon), summing to 72 s.", "r²SCAN+SOC single point with band energies (62 atoms, 18 k-points, with a search for the band edges over many further k-points): 36 s on 16 vCPUs (Intel Xeon).", "Together these used 66 vCPU-minutes.", "Of these, the runs added for a study of the band edges with spin–orbit coupling (methods run: r²SCAN, r²SCAN+SOC) used 44 vCPU-minutes.", "A calculation may also rest on runs that weren't added for it."]}}